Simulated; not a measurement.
{"material": "amorphous Hf₃₉Al₂₁La₂₀Ti₂₀ oxide", "nominal_atomic_percent": {"Al": 7.51, "Hf": 13.95, "La": 7.16, "O": 64.22, "Ti": 7.16}, "how_its_cells_were_made": "The learned potential PET-MAD-S 1.6 cooled 6 melts of about 100 atoms (starting temperature 4000 to 4500 K) at 88 to 99 K/ps, with its pressure corrected to DFT's, to 45% of their starting temperature, and then to 300 K in a few ps. VASP, in r²SCAN+rVV10 without spin, then relaxed each glass's atoms and volume at 0 K. Springs kept the hot anions from pairing. So fast a quench leaves more disorder than a real glass has, and the composition may really crystallise or unmix.", "cell": "Number 6 of 6. One cell's values scatter about the glass's.", "atoms_in_the_cell": {"Al": 8, "Hf": 14, "La": 8, "O": 66, "Ti": 7}, "structure": {"method": "A learned potential's quench, last relaxed in r²SCAN+rVV10 by our DFT code.", "cubic_cell_side_angstrom": 10.911, "positions_angstrom": {"Al": [[5.92, 10.86, 8.18], [2.09, 9.82, 3.77], [4.48, 5.9, 8.47], [2.87, 1.14, 9.5], [10.19, 5.61, 9.68], [6.9, 8.12, 1.59], [0.27, 9.56, 5.69], [5.59, 8.1, 6.73]], "Hf": [[10.51, 4.91, 6.45], [3.61, 4.71, 0.86], [0.42, 0.21, 1.45], [8.24, 2.1, 2.88], [7.35, 4.23, 8.36], [5.47, 10.74, 4.7], [4.5, 7.76, 3.22], [8.45, 9.16, 6.78], [4.53, 2.6, 6.41], [7.25, 7.63, 9.35], [3.59, 5.88, 5.69], [1.57, 1.27, 7.09], [9.04, 10.0, 3.64], [0.89, 6.5, 4.02]], "La": [[1.07, 2.47, 4.05], [8.25, 10.59, 0.09], [4.18, 9.63, 0.29], [2.02, 4.2, 8.81], [7.51, 4.82, 0.97], [8.69, 1.78, 6.44], [7.63, 6.24, 4.81], [0.46, 9.28, 9.18]], "O": [[7.31, 7.4, 7.06], [2.2, 0.38, 0.18], [1.58, 5.51, 5.8], [3.31, 2.18, 8.01], [10.04, 6.06, 4.87], [7.05, 3.68, 3.45], [3.92, 6.78, 1.36], [2.31, 8.25, 10.51], [3.38, 2.82, 10.78], [8.68, 8.94, 8.97], [10.67, 7.16, 10.36], [5.11, 1.86, 4.34], [3.85, 9.58, 4.36], [10.52, 8.72, 7.07], [1.3, 2.11, 9.21], [9.58, 2.33, 4.32], [6.4, 8.84, 10.86], [8.52, 4.65, 6.61], [6.43, 6.78, 2.68], [5.19, 7.11, 5.11], [5.09, 0.59, 6.63], [9.75, 5.71, 1.37], [2.21, 0.53, 2.8], [10.22, 0.88, 10.61], [2.68, 2.31, 5.62], [6.12, 5.93, 8.87], [3.3, 3.25, 2.56], [0.19, 10.11, 3.25], [0.29, 3.05, 6.64], [9.35, 0.53, 2.09], [10.48, 0.85, 7.89], [0.83, 2.35, 1.58], [3.98, 4.61, 7.33], [5.77, 9.04, 8.32], [1.7, 5.38, 0.88], [6.86, 0.81, 9.56], [8.62, 8.35, 4.76], [9.25, 3.32, 1.64], [2.97, 6.43, 3.82], [4.64, 0.97, 1.29], [8.49, 5.66, 9.38], [1.25, 8.41, 4.76], [6.33, 3.49, 10.04], [4.56, 0.5, 9.58], [7.43, 0.38, 3.95], [0.47, 7.42, 2.22], [7.93, 7.11, 0.39], [7.06, 1.72, 1.1], [6.42, 3.03, 7.05], [5.36, 4.32, 1.7], [5.64, 9.23, 2.37], [3.63, 5.47, 9.89], [8.5, 8.81, 2.03], [6.36, 9.32, 5.68], [4.7, 4.35, 4.9], [9.63, 10.51, 5.53], [4.1, 7.17, 7.31], [2.16, 10.74, 8.39], [7.59, 10.87, 7.31], [2.72, 8.78, 2.27], [0.61, 4.59, 3.13], [1.41, 10.89, 5.53], [0.16, 5.64, 8.17], [10.57, 9.43, 0.54], [10.78, 4.04, 10.29], [8.82, 2.89, 8.69]], "Ti": [[10.36, 2.07, 9.32], [9.85, 7.55, 1.05], [5.81, 1.84, 10.67], [2.07, 7.33, 1.1], [0.02, 4.13, 1.42], [5.17, 3.45, 3.4], [3.03, 1.69, 1.49]]}}, "density": {"method": "The volume that VASP's r²SCAN+rVV10 gave after the learned potential's quench.", "known_error": "It was 4% from the measured density (root mean square) in 45 oxide glasses and dense films.", "g_per_cm3": 6.67}, "thermal_conductivity": {"method": "Calculated by the harmonic theory of Allen and Feldman, in r²SCAN+rVV10 without spin, by our plane-wave PAW DFT code. That relaxed the cell's atoms again at its volume, to 0.003 eV/Å, and found its force constants by perturbation theory, at 500 eV and Γ. They were interpolated to 4×4×4 wavevectors, with the long-ranged forces of the Born charges. A mode's diffusivity sums its couplings to the others by the heat flux, and we gave that sum's delta function a Gaussian's standard deviation of 1.1 meV, which is four spacings of the lower half of the modes. The modes have Bose–Einstein statistics, and the structure is frozen at every temperature. Anharmonicity, the long free paths of sound waves, any electrons' heat and a film's interfaces are left out.", "known_error": "It usually reads low, and it failed its check on films. For about 55 bulk oxide glasses at room temperature, it gave a median 0.8 of the measured value, and 0.65 to 1.1 for eight in ten. About a quarter of those were measured as diffusivities, which we multiplied by our own heat capacities. For 19 oxide and nitride films the median was 0.8 too, but that range was 0.5 to 1.6, and it predicted the changes between one laboratory's films no better than assuming none. In–Zn and In–Ga–Zn oxides read 0.45 to 0.75, and no oxide of Hf or Zr could be checked. Other temperatures are nearly unchecked, and the cold values can be much lower still, as Si₃N₄'s was at 100 K.", "at_300_k_w_per_m_k": 0.841, "along_x_y_and_z_at_300_k_w_per_m_k": [0.863, 0.794, 0.867], "by_temperature_w_per_m_k": {"100 K": 0.379, "150 K": 0.547, "200 K": 0.677, "250 K": 0.773, "300 K": 0.841, "400 K": 0.928, "500 K": 0.977, "600 K": 1.01}}, "dielectric_response": {"method": "Perturbation theory in r²SCAN+rVV10 by our DFT code, on a shifted 2×2×2 mesh, with the ions' part from the harmonic modes at Γ. One soft mode can dominate that part in a cell.", "known_error": "These weren't themselves checked against measurements. In 356 oxide cells both constants were a median 2% above those of a method in VASP, whose static constant erred by about 25% against measured oxides. That one was 1.6 to 1.8 times too high for five of nine films with much La or Zr, and only 0.4 to 0.6 of the four highest measured constants, those of Nb₂O₅, SrTa₂O₆, LaLuO₃ and a bismuth borate.", "electronic_dielectric_constant": 4.23, "static_dielectric_constant": 25.7, "mean_born_charges_e": {"Al": 3.03, "Hf": 4.94, "La": 4.19, "O": -2.42, "Ti": 4.64}}, "run_times": ["r²SCAN+rVV10 relaxation, perturbation theory with a field and Allen–Feldman sums in our DFT code (103 atoms): 750 s on 16 vCPUs (AMD EPYC)."]}